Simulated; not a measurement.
{"formula": "Al2TiO5", "space_group": "Cmcm", "property": "core-level shift in X-ray photoemission", "of": {"line": "Al 2p", "reference": "aluminium, in space group 225"}, "method": {"name": "r²SCAN without spin–orbit coupling, with a core electron taken out of one atom in a supercell of 80 atoms, and the valence electrons relaxed (ΔSCF). Our own script subtracts the reference crystal's result", "program": "VASP 6.6.1, with our DFT code and pydefect 0.10.1 for a charged supercell's images", "known_error": "In our tests on 16 lines of oxides with a gap, 11 shifts were 0.4 to 1.5 eV above the measured ones, by 1.1 on average, and the others, which were Ti's and those of the narrow-gap Bi₂O₂Se, were up to 0.8 below them."}, "notes": ["The hole leaves the supercell charged. The screening part includes a correction of +0.57 eV for its periodic images, with the electrons' permittivity of 3.7 to 4.1 that our DFT code gives in r²SCAN.", "Where Al is bonded to oxygen or fluorine, as here, its line is less sure than usual. In our tests on oxides, a second code's shifts differed from VASP's by 0.3 to 0.5 eV.", "Counted from the valence band's top, as the known error's measurements of such crystals are too, a shift tells as much of that top as of the atom's charge. Counted from the Fermi level, as most spectra are, the line would lie higher by up to that top's real distance from the conduction band. The top is r²SCAN's, whose error differs between kinds of state, so a small shift between two crystals with unlike tops may be the functional's.", "A positive shift is a higher binding energy than the reference's. The initial-state part is from the level's depth in the ground state, and the screening part is positive where the hole is screened less well than in the reference. Satellites, vibrations and surfaces are left out.", "The level's depth is from the crystal's own cell, and the screening part from two runs of the supercell with the same settings, with the hole and without. There the hole's atom is a species of its own, and the others may have softer PAW files.", "The reference was calculated at its measured structure.", "The remaining notes are on the crystal's structure and ground state.", "In a wide-gap oxide of Ti, V, Nb, Ta, Mo or W, the gap in r²SCAN is typically 0 to 15% below the measured edge of absorption, by our tests."], "values": {"binding_energy_from_the_valence_band_top_eV": 71.85, "binding_energy_shift_eV": -0.85, "initial_state_part_eV": -3.08, "screening_part_eV": 2.23, "counted_from": "the valence band's top", "reference_counted_from": "the Fermi level"}, "structure": {"cell": {"a": 3.592, "b": 9.347, "c": 9.671}, "sites": [["Al", "8f", 0, 0.1405, 0.0557], ["Ti", "4c", 0, 0.8159, 0.25], ["O", "4c", 0, 0.2359, 0.25], ["O", "8f", 0, 0.0445, 0.617], ["O", "8f", 0, 0.3125, 0.5665]], "relaxed_in": "r²SCAN", "starting_structure": "a calculated one from the Materials Project"}, "ground_state": {"method": "r²SCAN", "program": "our DFT code", "energy_above_hull_meV_per_atom": 23, "magnetic_order": "none"}, "run_times": {"this_property": ["Our DFT code, r²SCAN DFPT permittivity and Born charges with their ground state (16 atoms, 80 k-points, further k-points of its own for the field's response): 9 s on 16 vCPUs (AMD EPYC).", "pydefect, image-charge correction: 1 s on 4 vCPUs (Intel Xeon).", "Its runs, timed or not, include those on its reference."]}}